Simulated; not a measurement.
{"formula": "Mn6Ga2CN", "space_group": "Fm-3m", "property": "orbital make-up of the electronic states", "method": {"name": "r²SCAN, with Löwdin's projections of the states", "program": "our DFT code", "known_error": "In our tests on 61 crystals, our DFT code and VASP agreed within 0.05 eV on a centre and 1 point on a share nine times in ten, but another choice of orbitals often changes a share by 10 to 60% of itself, and typically moves a centre by 0.1 eV, or by 0.3 for an early metal's d and 0.7 for a metal's p."}, "notes": ["Our DFT code projects the states on free atoms' orbitals, made orthogonal by Löwdin's method, and our own script averages over energy, so counts and shares are approximate.", "A shell's centre is the mean energy of the middle 80% of its filled states, over all its element's atoms, and its marks are the means around their 10% and 90% points. Its count includes its share of the bonds, so a formally empty shell has one too.", "What a shell has below the lowest energy that is counted, as in the 2s bands of N, O and F, is left out, so its count can be short.", "Energies are from the Fermi level, and states are counted down to −12 eV, or −17 for Ga 4s. A shell may have gaps between its marks, so its centre is a mean and needn't be a level. Weight in a distant band can pull a mark far out, and the centre too.", "Densities of states are of both spins, and are converged to about 5%, except beside narrow peaks and in dips. Those at the Fermi level are averaged over about 0.1 eV, so beside a steep edge they take in its tail.", "The rest of the states lies in shells that aren't named, such as most elements' outer s, or in no orbital, as between the atoms. Most metals' empty p shells aren't projected on, so their neighbours' counts and shares take in part of that weight.", "The remaining notes are on the crystal's structure and ground state.", "r²SCAN can give a metal moments that are too large, or that the real one lacks, and can choose the wrong order."], "caution": "The crystal's structure or ground state is in some doubt; see the notes after the results.", "values": {"filled_shells": {"Mn 3d": {"electrons_per_atom": 5.6, "centre_eV": -3.19, "lower_mark_eV": -5.8, "upper_mark_eV": -1.2}, "Ga 4s": {"electrons_per_atom": 1.4, "centre_eV": -7.64, "lower_mark_eV": -9.0, "upper_mark_eV": -3.5}, "Ga 4p": {"electrons_per_atom": 2.7, "centre_eV": -3.5, "lower_mark_eV": -6.5, "upper_mark_eV": -1.3}, "C 2p": {"electrons_per_atom": 3.5, "centre_eV": -5.43, "lower_mark_eV": -7.6, "upper_mark_eV": -3.0}, "N 2p": {"electrons_per_atom": 4.4, "centre_eV": -6.26, "lower_mark_eV": -7.9, "upper_mark_eV": -2.6}}, "states_at_the_fermi_level_per_eV_per_atom": 0.28, "mean_states_per_eV_per_atom_in_ranges_from_the_fermi_level": {"−1.5 to 0 eV": 0.38, "−0.3 to 0 eV": 0.3, "0 to 0.3 eV": 0.38, "0 to 1.5 eV": 0.79}, "shares_at_the_fermi_level_percent": {"Mn 3d": 80, "Ga 4p": 7, "Ga 4s": 2, "C 2p": 2, "N 2p": 1, "the rest": 8}, "states_at_the_fermi_level_per_eV_per_atom_of_its_element": {"Mn 3d": 0.37, "Ga 4s": 0.029, "Ga 4p": 0.099, "C 2p": 0.049, "N 2p": 0.024}}, "structure": {"cell": {"a": 7.911}, "sites": [["Mn", "24e", 0.2487, 0, 0], ["Ga", "8c", 0.25, 0.25, 0.25], ["C", "4a", 0, 0, 0], ["N", "4b", 0.5, 0.5, 0.5]], "relaxed_in": "r²SCAN", "starting_structure": "a calculated one from the Alexandria database"}, "ground_state": {"method": "r²SCAN", "program": "our DFT code", "energy_above_hull_meV_per_atom": 0, "magnetic_order": "antiferromagnetic"}, "notes_on_the_results": {"notes": ["Within 1.5 eV of the Fermi level the density of states, per eV and atom and averaged over about 0.1 eV, is highest (1.40) at +0.85 eV. It stays above half of that from +0.28 to +1.08 eV. Within 1.5 eV of the Fermi level it is lowest (0.26) at −0.05 eV.", "The remaining notes are on the crystal's structure and ground state.", "In its magnetic order, a distortion strains the crystal by up to 0.8%, which is averaged out in the structure that is given."]}, "run_times": {"this_property": ["Our DFT code, r²SCAN single point with density of states (20 atoms, 245 k-points, 1,296-point k-mesh for the density of states, spin-polarised): 92 s on 16 vCPUs (AMD EPYC)."]}}